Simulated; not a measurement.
{"formula": "K3FeO3", "space_group": "C2/m", "property": "surface energy and band edges", "of": {"face": "(1 1 0)", "termination": "O, with K at 0.34 Å beneath it as cut"}, "method": {"name": "r²SCAN+U (U = 2.5 eV on Fe) on a slab, with HSE06 for the band edges that are marked so", "program": "dft", "known_error": "Magnets with a gap are untested, and on ten faces of other crystals ionisation energies were on average 0.8 eV too low in r²SCAN and 0.4 eV off in HSE06, and up to 1.7 and 1.1 too low. No slab in those tests had a U."}, "notes": ["The slab was started in the crystal's magnetic order, and no other was tried at the face.", "The band edges are the crystal's own, and leave out the face's states in the gap.", "The moments are sizes, for each element's outermost atoms, however deep those lie. Each is within a sphere whose radius is about 0.4 of its atom's shortest bond, so a change in that bond at the face changes the value by that alone.", "The cut breaks 18.9 K–O (2.69 to 2.77 Å) bonds per nm², for the two new faces together.", "With a U, the d or f electrons at a face may have several states, and no other was sought.", "The slab is bare and stoichiometric. A learned potential (PET-OMat) chose its cut and starting positions, from which r²SCAN+U relaxed it, with its middle held. A reconstruction may have been missed.", "The remaining notes are on the crystal's structure and ground state.", "A real form can lie above another if it is made at high pressure or temperature. DFT can also misrank two forms, as r²SCAN puts rutile above anatase, and hcp Co above bcc.", "In our tests on oxides, the gap in r²SCAN with a U missed measured ones by 0.5 eV on average, and was about as often too wide as too narrow.", "r²SCAN+U can choose the wrong magnetic order, or give one to a crystal that really has none."], "caution": "Some of these results are doubtful; see the notes after them.", "structure": {"cell": {"a": 7.137, "b": 11.074, "c": 6.473, "beta": 102.05}, "sites": [["K", "4g", 0, 0.1885, 0], ["K", "4h", 0, 0.2606, 0.5], ["K", "4i", 0.3736, 0, 0.1457], ["Fe", "4i", 0.1702, 0, 0.6436], ["O", "4i", 0.0978, 0, 0.3353], ["O", "8j", 0.2057, 0.3624, 0.2344]], "relaxed_in": "r²SCAN+U (U = 2.5 eV on Fe)", "starting_structure": "a measured one from the Crystallography Open Database", "slab": {"atoms": 42, "thickness_A": 17.7, "surface_cell": {"a": 6.47, "b": 6.59, "gamma": 83.5}}}, "values": {"surface_energy_J_per_m2": 0.47, "ionisation_energy_eV": 3.19, "electron_affinity_eV": 0.5, "ionisation_energy_hse06_eV": 3.86, "electron_affinity_hse06_eV": 0.2, "gap_at_face_eV": 2.23, "empty_surface_states_below_conduction_bottom_eV": 0.46, "tensile_surface_stress_averaged_over_directions_N_per_m": 0.5, "outer_atoms_move_out_from_slab_middle_A": {"O": -0.25}, "moment_within_spheres_of_topmost_atoms_μB": {"Fe": 3.62}, "their_moment_within_spheres_in_the_crystal_μB": {"Fe": 3.65}}, "ground_state": {"method": "r²SCAN+U", "program": "dft", "energy_above_hull_meV_per_atom": 10, "magnetic_order": "antiferromagnetic"}, "notes_on_the_results": {"notes": ["The lowest of the face's empty states lies only 0.96 eV under the vacuum level, and so may reach well outside the face.", "The remaining notes are on the crystal's structure and ground state.", "The crystal lies 10 meV per atom above another structure of this formula, one built by analogy in space group Cmc2_1."]}, "run_times": {"this_property": ["The learned potential PET-OMat, first guess at the structure, which DFT may not use (14 atoms): 13 s on 4 vCPUs (AMD EPYC).", "The learned potential PET-OMat, screening and relaxations of candidate slabs, 3 runs (at most 96 atoms): from 67 s (1 face) to 9.7 min (15 faces) on 16 vCPUs (AMD EPYC), summing to 12 min.", "r²SCAN+U relaxation in a fixed cell, 6 runs (spin-polarised, cell with vacuum): from 37 s (28 atoms, 9 k-points, 5 steps) to 2.1 min (70 atoms, 6 k-points, 4 steps) on 16 vCPUs (AMD EPYC), summing to 6.4 min.", "r²SCAN+U single point, 8 runs (spin-polarised): from 18 s (14 atoms, 80 k-points) to 66 s (42 atoms, 16 k-points, cell with vacuum) on 16 vCPUs (AMD EPYC), summing to 5.7 min.", "r²SCAN+U single point, 4 runs (spin-polarised): from 31 s (14 atoms, 4×4×4 k-mesh) to 48 s (14 atoms, 72 k-points) on 4 vCPUs (AMD EPYC), summing to 2.5 min.", "r²SCAN+U single point with band energies, 3 runs (bands at 20 k-points, spin-polarised, cell with vacuum): from 1.9 min (42 atoms, 16 k-points) to 3.4 min (70 atoms, 12 k-points) on 16 vCPUs (AMD EPYC), summing to 7.3 min.", "r²SCAN+U single point with band energies (14 atoms, 30 k-points, bands at 1 k-point, spin-polarised): 21 s on 4 vCPUs (AMD EPYC).", "HSE06 single point, 4 runs (spin-polarised): from 22 s (14 atoms, 30 k-points) to 89 s (42 atoms, 4 k-points, cell with vacuum) on 16 vCPUs (AMD EPYC), summing to 3.2 min.", "Together these used 9.5 vCPU-hours.", "These runs were for 3 cuts of its faces together."]}}